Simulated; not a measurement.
{"formula": "La4OS4Cl2", "space_group": "Cmc2_1", "property": "refractive index and optical absorption", "method": {"name": "r²SCAN by independent particles, moved to HSE06's gap, without excitons, local fields, phonons or spin–orbit coupling", "program": "dft", "known_error": "In our tests on 54 crystals with direct gaps over 1.2 eV, it missed the refractive index measured below the gap by 3% on average, while Abbe numbers were about a quarter too high, and absorption near the edge was often only half the measured."}, "notes": ["r²SCAN misplaces the f levels of La, so the transitions from or to them are unreliable.", "The onsets share the error of HSE06's gap. In our tests on 150 semiconductors to which it gave 1 to 4 eV, HSE06 missed the measured gap by 0.3 eV on average, and was up to about 1 eV too narrow in ionic ones.", "Coordinates of k are in the reciprocal axes of the conventional cell.", "The remaining notes are on the crystal's structure and ground state.", "The gap in r²SCAN is typically 20 to 30% too narrow, by our tests."], "values": {"refractive_index_at_long_wavelengths": 2.3, "electronic_permittivity": 5.29, "refractive_index_at_589_nm": 2.4, "refractive_index_at_589_nm_by_polarisation": {"along a": 2.42, "along b": 2.36, "along c": 2.42}, "birefringence_at_long_wavelengths": 0.052, "birefringence_at_589_nm": 0.064, "abbe_number": 17, "onset_of_direct_absorption_at_1_per_μm_eV": 3.95, "onset_above_band_gap_eV": 0.06, "onset_of_direct_absorption_at_10_per_μm_eV": 4.18, "direct_absorption_at_589_nm_per_μm": 0, "efficiency_of_an_ideal_solar_cell_0.5_μm_thick_by_direct_absorption_percent": 0.1}, "structure": {"cell": {"a": 9.271, "b": 16.351, "c": 7.045}, "sites": [["La", "4a", 0, 0.1808, 0], ["La", "4a", 0, 0.3054, 0.4494], ["La", "8b", 0.2083, 0.1001, 0.4682], ["O", "4a", 0, 0.1676, 0.3463], ["S", "4a", 0, 0.039, 0.7492], ["S", "4a", 0, 0.3675, 0.0711], ["S", "8b", 0.2073, 0.239, 0.7327], ["Cl", "8b", 0.201, 0.4338, 0.5716]], "relaxed_in": "r²SCAN", "starting_structure": "a calculated one from the Materials Project"}, "ground_state": {"method": "r²SCAN", "program": "dft", "energy_above_hull_meV_per_atom": 16, "magnetic_order": "none"}, "notes_on_the_results": {"notes": ["Every transition is moved up by 0.67 eV, which makes the least direct gap 3.91 eV, as in HSE06. That is also its band gap, to within 0.02 eV.", "The transition across r²SCAN's least direct gap, at the zone-boundary point k = (0, 1, 0), is weak: its Kane energy 2|p|²/m is 0.53 eV, as a mean over polarisations (0.00 along a, 0.00 along b and 1.6 along c). The first transition at that point whose mean Kane energy is 1 eV or more lies 0.84 eV higher.", "Some polarisation reaches 1 per μm at 3.91 eV, and at 4.06 eV all of them do, a spread of 0.15 eV. By axis, it is first reached at 3.97 eV along a, 4.06 eV along b and 3.91 eV along c.", "Up to 11 eV, the mean ε₂, smoothed by 0.1 eV, has peaks of 7.3 at 6.2 eV and 7.2 at 7.6 eV."]}, "run_times": {"this_property": ["HSE06 single point with band energies (22 atoms, 12 k-points, bands at 3 k-points): 65 s on 16 vCPUs (Intel Xeon).", "r²SCAN single point with independent-particle optics (22 atoms, 36 k-points, 282 bands, k·p interpolation between the k-points): 11 min on 4 vCPUs (Intel Xeon).", "r²SCAN single point with independent-particle optics (22 atoms, 36 k-points, 1 k-point for the optics, 140 empty bands): 2.2 min on 4 vCPUs (Intel Xeon).", "Together these used 70 vCPU-minutes."]}}